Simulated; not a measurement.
{"formula": "C4H14N2O6P2Zn2", "space_group": "P2_1/c", "property": "Bader charges", "method": {"name": "r²SCAN+rVV10, with Bader's analysis of the density", "program": "our DFT code", "known_error": "In our tests on over 100 crystals, our DFT code's and VASP's mean charges of an element differed by 0.01 e in the median, and by about 0.3 e at most, in perchlorates, where our DFT code's match a calculation with all the electrons."}, "notes": ["Sites are numbered by element in the order of the structure's list, and are given only where an element's atoms differ by 0.05 e or more.", "A Bader charge is not an oxidation state: in a salt it's usually smaller, and in an alloy it also counts how the atoms share the space.", "Our own script averages the atoms' charges, and gives any maximum of the density on a bond between two like atoms of a non-metal or metalloid to those atoms.", "The remaining notes are on the crystal's structure and ground state.", "The gap in r²SCAN+rVV10 is typically 20 to 30% too narrow, by our tests."], "caution": "The crystal's structure or ground state is in some doubt; see the notes after the results.", "structure": {"cell": {"a": 8.289, "b": 8.046, "c": 7.929, "beta": 94.73}, "sites": [["N", "4e", 0.2113, 0.1457, 0.4383], ["H", "4e", 0.1434, 0.2515, 0.4301], ["H", "4e", 0.2077, 0.1064, 0.5606], ["H", "4e", 0.3497, 0.6587, 0.3679], ["H", "4e", 0.372, 0.2415, 0.2749], ["H", "4e", 0.3864, 0.5918, 0.1105], ["H", "4e", 0.4224, 0.2103, 0.9892], ["H", "4e", 0.4588, 0.5445, 0.8129], ["Zn", "4e", 0.1014, 0.5264, 0.7868], ["C", "4e", 0.3786, 0.1904, 0.4027], ["C", "4e", 0.4944, 0.0437, 0.4146], ["P", "4e", 0.1973, 0.6146, 0.419], ["O", "4e", 0.0945, 0.7286, 0.9213], ["O", "4e", 0.1282, 0.0121, 0.7873], ["O", "4e", 0.2301, 0.5375, 0.5938]], "relaxed_in": "r²SCAN+rVV10", "starting_structure": "a measured one from the Crystallography Open Database"}, "values": {"mean_charges_e": {"N": -1.16, "H": 0.05, "Zn": 1.34, "C": 0.17, "P": 3.68, "O": -1.52}, "charges_of_unlike_sites_e": {"H1": 0.45, "H2": 0.44, "H3": -0.6, "H4": 0.03, "H5": 0.01, "H6": 0.02, "H7": 0.02, "C1": 0.33, "C2": 0.01}, "mean_basin_volumes_Å3": {"N": 12.3, "H": 5.6, "Zn": 11.1, "C": 7.8, "P": 3.6, "O": 16.5}}, "ground_state": {"method": "r²SCAN+rVV10", "program": "our DFT code", "energy_above_hull_meV_per_atom": 63, "magnetic_order": "none"}, "notes_on_the_results": {"notes": ["The remaining notes are on the crystal's structure and ground state.", "Its volume ends 6% smaller than in the measured structure from which it began."]}, "run_times": {"this_property": ["Our DFT code, r²SCAN+rVV10 single point with Bader charges (60 atoms, 90 k-points): 31 s on 16 vCPUs (AMD EPYC)."]}}